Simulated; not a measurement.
{"formula": "PtSnSe", "space_group": "P2_13", "property": "band gap", "method": {"name": "HSE06, without phonons or spin–orbit coupling, but for the values that name the coupling", "program": "dft", "known_error": "In our tests on nine compounds of Pd, Pt or Ir without moments, none an oxide, fluoride or chloride, HSE06 missed the measured gap by 0.3 eV on average, either way."}, "notes": ["HSE06's band edges were sought on its k-mesh, at points where the ground state's bands lie at or near their edges, and where its own levels pointed to a narrower gap. So a place that symmetry doesn't fix is usually taken from those bands, and is only rough.", "The change that spin–orbit coupling makes to the gap is from HSE06 made self-consistent with it.", "Coordinates of k are in the reciprocal axes of the conventional cell."], "structure": {"cell": {"a": 6.319}, "sites": [["Pt", "4a", 0.003, 0.003, 0.003], ["Sn", "4a", 0.378, 0.378, 0.378], ["Se", "4a", 0.6221, 0.6221, 0.6221]], "relaxed_in": "r²SCAN", "starting_structure": "a calculated one from the Materials Project"}, "values": {"band_gap_eV": 0.77, "gap_type": "indirect", "valence_top_at": "near k = (0.35, 0, 0.32)", "conduction_bottom_at": "near k = (0.12, 0, 0)", "least_direct_gap_eV": 1.1, "least_direct_gap_at": "near k = (0.2, 0, 0)", "band_gap_with_spin_orbit_eV": 0.78, "least_direct_gap_with_spin_orbit_eV": 1.12}, "ground_state": {"method": "r²SCAN", "program": "dft", "energy_above_hull_meV_per_atom": 7, "band_gap_eV": 0.6, "band_gap_with_spin_orbit_eV": 0.6, "magnetic_order": "none"}, "notes_on_the_results": {"notes": ["The remaining notes are on the crystal's structure and ground state.", "The crystal lies 7 meV per atom above another structure of this formula, one built by analogy with a form of PtGeSe, in space group Pca2_1."]}, "run_times": {"this_property": ["HSE06 single point with band energies, 2 runs (12 atoms): 26 s (3×3×3 k-mesh, bands at 3 k-points) and 50 s (54 k-points, bands at 6 k-points) on 16 vCPUs.", "HSE06 single point (12 atoms, 54 k-points): 18 s on 16 vCPUs (AMD EPYC).", "HSE06+SOC single point with band energies (12 atoms, 3×3×3 k-mesh, bands at 3 k-points): 1.7 min on 32 vCPUs (AMD EPYC).", "Together these used 79 vCPU-minutes."]}}